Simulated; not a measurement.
{"formula": "HfIn", "space_group": "P4/mmm", "property": "relaxed structure and formation energy", "method": {"name": "r²SCAN", "program": "dft", "known_error": "On alloys and other crystals with few anions or none in our tests, it missed measured formation enthalpies by 0.05 eV per atom and volumes by 1.5% on average. Its competing phases and elements may have used one too. Put on one zero, their energies agreed within 0.13 meV per atom in nine of ten, but about one magnetic run in fifty ended in another state."}, "notes": ["A learned potential took the relaxation's first steps, and DFT finished it. No distortion of lower symmetry was looked for, except any that an order of spins or orbitals brings, so the crystal may be unstable against one.", "The values with spin–orbit coupling rest on a further run, with no atom moved. All the others leave it out.", "The hull is built from a list of measured and predicted phases of these elements, in the same method. Most of those were relaxed by a learned potential and then loosely by DFT, which in a few left the potential's cell as it was.", "In our tests the cohesive energies of 22 transition metals missed by 0.4 eV per atom on average, and a compound carries its elements' errors in proportion.", "The states at the Fermi level are averaged over about 0.1 eV.", "The formation energy is relative to hcp Hf and tetragonal In."], "structure": {"cell": {"a": 3.1, "c": 4.442}, "sites": [["Hf", "1a", 0, 0, 0], ["In", "1d", 0.5, 0.5, 0.5]], "relaxed_in": "r²SCAN", "before_relaxation": {"source": "a calculated one, made by putting other elements into a structure from the Materials Project or the Crystallography Open Database and relaxing it with the learned potential PET-OMat", "space_group": "P4/mmm", "cell": {"a": 3.13, "c": 4.422}, "sites": [["Hf", "1a", 0, 0, 0], ["In", "1d", 0.5, 0.5, 0.5]]}}, "values": {"formation_energy_eV_per_atom": -0.257, "energy_above_hull_meV_per_atom": 0, "cohesive_energy_eV_per_atom": 4.64, "band_gap_eV": 0.0, "states_at_fermi_level_per_eV_per_atom": 0.53, "unenhanced_sommerfeld_coefficient_mJ_per_K2_per_mol_of_atoms": 1.26, "density_g_per_cm3": 11.41, "volume_Å3_per_atom": 21.34, "magnetic_order": "none", "formation_energy_with_spin_orbit_eV_per_atom": -0.259, "band_gap_with_spin_orbit_eV": 0.0, "states_at_fermi_level_with_spin_orbit_per_eV_per_atom": 0.54, "dimensions_of_bonding": 3, "is_polar": false, "nearest_neighbours_Å": {"Hf–Hf": 3.1, "In–In": 3.1}, "neighbours": {"Hf": "4 Hf at 3.10 Å and 8 In at 3.12 Å [cuboctahedron]", "In": "4 In at 3.10 Å and 8 Hf at 3.12 Å [cuboctahedron]"}, "lowest_mixture_of_other_formulas": [{"formula": "Hf5In3", "space_group": "P4/mmm", "share_of_atoms": 0.632, "formation_energy_eV_per_atom": -0.231, "structure_is_from": "Alexandria"}, {"formula": "Hf2In5", "space_group": "P4/mbm", "share_of_atoms": 0.368, "formation_energy_eV_per_atom": -0.251, "structure_is_from": "the Materials Project"}], "energy_above_that_mixture_meV_per_atom": -19}, "notes_on_the_results": {"notes": ["Learned potentials relaxed some other structures of this formula and put them higher, and DFT didn't calculate them, so one may still be lower. The nearest are in space groups Pbcm and Cmcm, and are estimated to lie about 40 and 60 meV per atom higher.", "The relaxed crystal is itself among the listed phases, one built by analogy with a form of ZrIn.", "No lower state came from starting with parallel or opposed spins."]}, "run_times": {"relaxation_and_ground_state": ["The learned potential PET-MAD, first guess at the structure, which DFT may not use (2 atoms): 11 s on 4 vCPUs (AMD EPYC).", "r²SCAN single point, 9 runs: from 5 s (2 atoms, 1,200 k-points, light settings) to 13 s (4 atoms, 600 k-points, spin-polarised, light settings) on 4 vCPUs (AMD EPYC), summing to 80 s.", "r²SCAN relaxation, 2 runs (2 atoms, 5 steps): 13 s (2,048 k-points) and 21 s (4,840 k-points) on 4 vCPUs (AMD EPYC).", "r²SCAN single point with band energies (2 atoms, 972 k-points, bands at 414 k-points): 9 s on 4 vCPUs (AMD EPYC).", "r²SCAN single point with density of states (2 atoms, 4,000 k-points): 13 s on 4 vCPUs (AMD EPYC).", "r²SCAN+SOC single point with density of states (2 atoms, 4,000 k-points): 8 s on 16 vCPUs (AMD EPYC).", "Together these used 12 vCPU-minutes."]}}